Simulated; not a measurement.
{"formula": "AlSiSe3", "space_group": "P-31m", "property": "point defect", "of": {"defect": "N on Se's site"}, "method": {"name": "r²SCAN+rVV10 supercell at one k-point, searched from several starting structures in PBEsol, corrected for its size, and set against HSE06's band edges", "program": "VASP 6.6.1, with our DFT code for the band edges and the permittivity, and pydefect 0.10.1 for the correction", "known_error": "Twenty-four acceptors' levels were 0.26 eV from measured ones on average, and mostly too deep; formation energies were 0.5 eV off for Schottky and Frenkel pairs, nearly all in halides, and a like calculation of neutral oxygen vacancies was 0.8 eV off."}, "notes": ["Charges from +1 to −1 were calculated, in a supercell of 60 atoms whose images lie 10.9 Å apart. There, at one mean-value k-point, away from Γ, VASP relaxed eleven defect structures with PBEsol, and then, with r²SCAN+rVV10, the best at each charge that the defect held. A relaxation stops, often at its first step in the second functional, once it is predicted to gain under 4 meV more in the first or 8 meV in the second, and that gain is counted. One that runs out of steps may have up to 50 meV left. The size correction (after Kumagai and Oba) uses a static permittivity of 5.2 to 13.8 by axis.", "N₂ is taken as no richer than at 1000 K and 1 bar, and all else is at 0 K.", "The remaining notes are on the crystal's structure and ground state.", "The gap in r²SCAN+rVV10 is typically 20 to 30% too narrow, by our tests."], "caution": "Some of these results are doubtful; see the notes after them.", "values": {"host_band_gap_eV": 2.51, "stable_charges": [1, 0, -1], "transition_levels": [{"charges": "+1/0", "above_valence_band_eV": 0.57, "below_conduction_band_eV": 1.94}, {"charges": "0/-1", "above_valence_band_eV": 0.78, "below_conduction_band_eV": 1.73}], "formation_energy_with_fermi_level_at_valence_band_top_eV": {"+1": 2.52, "0": 3.08, "-1": 3.87}, "formation_energy_with_fermi_level_in_mid_gap_eV": 2.61, "growth_for_these_energies": {"favours_the_defect": "most", "chemical_potentials_from_elements_at_0_K_eV": {"N": -2.35, "Se": -0.76}, "in_equilibrium_with": ["elemental Si", "solid SiSe₂ (structure by analogy)", "solid Si₃N₄ from the Materials Project"]}, "unpaired_electrons": {"+1": 0, "0": 1, "-1": 0}, "capture_of_a_carrier": {"charge_before": 0, "captures": "electron", "zero_phonon_line_eV": 1.73, "relaxation_energy_eV": 0.32, "mean_phonon_energy_meV": 59, "huang_rhys_factor": 5.4, "classical_barrier_to_nonradiative_capture_eV": 1.57, "emission_peak_if_radiative_eV": 1.41, "emission_width_at_300_K_eV": 0.36}}, "structure": {"cell": {"a": 6.278, "c": 6.681}, "sites": [["Al", "2c", "1/3", "2/3", 0], ["Si", "2e", 0, 0, 0.1672], ["Se", "6k", 0.3541, 0, 0.2447]], "relaxed_in": "r²SCAN+rVV10", "starting_structure": "a calculated one, made by putting other elements into a structure from the Materials Project or the Crystallography Open Database and relaxing it with the learned potential PET-OMat"}, "ground_state": {"method": "r²SCAN+rVV10", "program": "our DFT code", "energy_above_hull_meV_per_atom": 1, "magnetic_order": "none"}, "notes_on_the_results": {"notes": ["Aligned by the mean electrostatic potential, HSE06's valence-band top lies 0.29 eV below r²SCAN+rVV10's, and its conduction-band bottom 0.12 eV above r²SCAN+rVV10's, whose gap is 2.10 eV with the supercell's settings. Unless it is said below, a deep level stays put while those edges move, so its depth changes by that edge's shift.", "At a charge of −1, it has 1 Si at 1.72 Å and 2 Al at 1.92 Å, where Se had 1 Si at 2.28 Å and 2 Al at 2.61 Å, and lies 0.7 Å off the site. At a charge of 0, with one unpaired electron and 63% of the atoms' spin on one N, two Si and three Se, it has 1 Si at 1.70 Å and 2 Al at 1.94 Å, where Se had 1 Si at 2.28 Å and 2 Al at 2.61 Å, and lies 0.7 Å off the site. At a charge of +1, it has 2 Si at 1.74 Å and 1 Al at 2.06 Å, where Se had 1 Si at 2.28 Å and 2 Al at 2.61 Å (of which 1 Al is now 3.21 Å away), and lies 1.5 Å off the site, and one Se atom has moved 0.8 Å towards the defect's site.", "These energies put the crystal 1 meV per atom above its competing phases of other formulas, which is within the functional's error, so it is taken as level with them, which narrows the chemical potentials' range or fixes them.", "At a charge of 0 the defect can capture an electron from the conduction-band bottom, which frees 1.73 eV. The atoms then move, by 1.4 amu^½ Å in mass-weighted distance, and give 0.32 eV to phonons, so the emission peaks at 1.41 eV. Of that relaxation, 0.09 eV is the correction for the cell's size, mostly for the ions' polarisation beyond it. The motion and its forces are only those within the cell. By the forces that set off that motion, the phonons' mean energy is 59 meV, and so the Huang–Rhys factor is 5.4. That makes the band 0.32 eV wide at half its height in the cold, and 0.36 eV at 300 K. The two states' parabolas cross 1.6 eV up, which is the classical barrier to capture without light. Any error in HSE06's gap passes into these energies. Stiff modes rule the phonons' mean energy, so the Huang–Rhys factor is a lower bound. In our tests in GaN, this method's emission peaks were 0.15 to 0.9 eV too low.", "The charge 0 is stable by only 0.11 eV, which is within this method's error, so it may not be stable at all. Only the nearest neighbours are listed, so longer bonds may be left out. HSE06 often makes so wide a gap too narrow, by a few tenths of an eV or, in the widest, by over 2 eV, so levels may lie further from one edge or both than is given, and one just inside the true gap may be missed. The edges' error also passes into the formation energies of charged states, and of those with a shallow or localised carrier."]}, "run_times": {"this_property": ["Our DFT code, r²SCAN single point, 2 runs (10 atoms): 6 s (4×4×4 k-mesh) and 8 s (192 k-points) on 4 vCPUs.", "Our DFT code, r²SCAN single point with band energies, 3 runs (10 atoms, 4×4×4 k-mesh): from 7 s (bands at 36 k-points) to 23 s (bands at 54 k-points) on 4 vCPUs, summing to 46 s.", "Our DFT code, HSE06 single point with band energies (10 atoms, 4×4×4 k-mesh, bands at 3 k-points): 48 s on 16 vCPUs (AMD EPYC).", "Our DFT code, r²SCAN single point with band energies (10 atoms, 96 k-points, bands at 4 k-points): 12 s on 4 vCPUs (Intel Xeon).", "Our DFT code, r²SCAN DFPT Γ-point phonons, permittivity and Born charges with their ground state (10 atoms, 81 k-points, 375-point k-mesh for the density and further k-points of its own for the field's response): 44 s on 16 vCPUs (AMD EPYC).", "pydefect, finite-size charge corrections, 12 runs: 2 to 3 s each on 4 vCPUs, summing to 25 s.", "Its runs, timed or not, include those on the perfect crystal, and any on an element, but not those behind its hull of competing phases."]}}